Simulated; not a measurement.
{"formula": "C7H8Cl2O4", "space_group": "C2", "property": "band gap under pressure", "method": {"name": "r²SCAN+rVV10, from cells of slightly less and more volume with the shape and atoms relaxed, at 0 K", "program": "dft", "known_error": "In our tests of r²SCAN on nine mostly stiff crystals without moments, the gap's dE/d ln V was on average 1.0 eV from the measured one and its dE/dP 7 meV per GPa, though a soft crystal's error per GPa can be many times that."}, "notes": ["Its molecules, chains or layers are only weakly bound to one another, so the modulus, and any slope per GPa, is rough.", "The remaining notes are on the crystal's structure and ground state.", "In a crystal of molecules, the gap in r²SCAN+rVV10 was typically 35 to 45% narrower than by G₀W₀ in our tests."], "caution": "Some of these results are doubtful; see the notes after them.", "values": {"gap_slope_with_pressure_meV_per_GPa": -54.4, "gap_slope_with_log_volume_eV": 0.57, "least_direct_gap_slope_with_log_volume_eV": 0.55, "hydrostatic_bulk_modulus_GPa": 10.5}, "structure": {"cell": {"a": 14.15, "b": 8.874, "c": 9.613, "beta": 130.43}, "sites": [["C", "2a", 0, 0, 0], ["C", "2b", 0, 0.303, 0.5], ["C", "4c", 0.005, 0.0556, 0.4243], ["C", "4c", 0.0152, 0.7522, 0.093], ["C", "4c", 0.0966, 0.7045, 0.9269], ["C", "4c", 0.1038, 0.0937, 0.0395], ["C", "4c", 0.1146, 0.3975, 0.5844], ["C", "4c", 0.1351, 0.0074, 0.5053], ["H", "4c", 0.0603, 0.9787, 0.6883], ["H", "4c", 0.0668, 0.172, 0.9272], ["H", "4c", 0.0906, 0.6749, 0.1921], ["H", "4c", 0.1027, 0.4627, 0.4778], ["H", "4c", 0.1279, 0.475, 0.6838], ["H", "4c", 0.1469, 0.1585, 0.164], ["H", "4c", 0.1735, 0.0229, 0.0566], ["H", "4c", 0.1965, 0.3269, 0.6511], ["O", "4c", 0.0228, 0.204, 0.638], ["O", "4c", 0.0515, 0.9003, 0.1535], ["O", "4c", 0.1529, 0.7778, 0.8997], ["O", "4c", 0.2167, 0.0835, 0.5404], ["Cl", "4c", 0.1341, 0.51, 0.9928], ["Cl", "4c", 0.1544, 0.8089, 0.5506]], "relaxed_in": "r²SCAN+rVV10", "starting_structure": "a measured one from the Crystallography Open Database"}, "ground_state": {"method": "r²SCAN+rVV10", "program": "dft", "energy_above_hull_meV_per_atom": 270, "band_gap_eV": 4.02, "magnetic_order": "none"}, "notes_on_the_results": {"notes": ["With 2% less and more volume (steps of 0.02 in ln V), and the shape and atoms relaxed, the pressure changes by +0.23 and −0.19 GPa, which is a bulk modulus of 10.5 GPa. Each 1% of volume changes a by 0.20%, b by 0.38% and c by 0.29%, and the angles too.", "The r²SCAN+rVV10 gap changes by −12 meV when squeezed and by +10 meV when stretched, so dE/d ln V is 0.57 eV and dE/dP is −54.4 meV per GPa.", "The least direct gap changes by −12 meV when squeezed and by +10 meV when stretched, so its dE/d ln V is 0.55 eV and its dE/dP is −52.4 meV per GPa.", "Its elastic constants didn't settle whether the structure is mechanically stable, and these results are for it with its symmetry kept.", "A slope of under 1 eV in the volume is within the method's error, so even its sign is unsure."]}, "run_times": {"this_property": ["r²SCAN+rVV10 relaxation in a fixed cell, 9 runs (42 atoms, 96 k-points): from 28 s (1 step) to 80 s (7 steps) on 16 vCPUs, summing to 9.2 min.", "r²SCAN+rVV10 single point with band energies, 3 runs (42 atoms, 24 k-points, bands at 49 k-points): 11 to 19 s each on 16 vCPUs, summing to 47 s.", "Together these used 2.7 vCPU-hours."]}}